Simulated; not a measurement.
{"formula": "Tl3PaV2Se6", "space_group": "C2/m", "property": "effective masses", "method": {"name": "r²SCAN+rVV10 without spin–orbit coupling or phonons, as the bare bands' conductivity masses, averaged over each edge's carriers at 300 K", "program": "The DFT code and BoltzTraP2 26.3.1", "known_error": "We have no test on magnets or on bands as narrow as its holes', whose masses depend strongly on the functional, and whose real carriers often hop as small polarons."}, "notes": ["A carrier's mass is the harmonic mean over directions.", "The distance to the next band is the least at one k-point, among the states within 0.1 eV of the edge.", "The moments are held in their order, which a real crystal may have lost at 300 K. Another order, even of nearly the same energy, can halve or double a heavy mass.", "In reality an actinide's 5f bands are much changed by spin–orbit coupling and by correlation, which are left out, so the figures for any edge that is made of them are only a rough guide.", "The remaining notes are on the crystal's structure and ground state.", "Few compounds of Pa have been made, so a missing competing phase is likelier than usual.", "Without a U, the gap in r²SCAN+rVV10 of a compound with moments on an open d shell can be several times too narrow.", "r²SCAN+rVV10 can choose the wrong magnetic order, or give one to a crystal that really has none."], "caution": "Some of these results are doubtful; see the notes after them.", "structure": {"cell": {"a": 6.667, "b": 11.619, "c": 8.145, "beta": 106.13}, "sites": [["Tl", "2a", 0, 0, 0], ["Tl", "4g", 0, 0.339, 0], ["Pa", "2d", 0, 0.5, 0.5], ["V", "4h", 0, 0.1695, 0.5], ["Se", "4i", 0.2147, 0, 0.6907], ["Se", "8j", 0.2397, 0.3271, 0.6983]], "relaxed_in": "r²SCAN+rVV10", "starting_structure": "a calculated one from the Alexandria database"}, "values": {"electron_mass_mₑ": 0.92, "electron_masses_by_direction_mₑ": {"at 8° from c": 0.67, "at 8° from the normal to the bc plane": 0.98, "along b": 1.3}, "electron_density_of_states_mass_mₑ": 0.95, "effective_density_of_conduction_states_at_300_K_per_cm3": 2.3e+19, "distance_to_the_next_conduction_band_of_its_spin_eV": 0.26, "hole_mass_mₑ": 8.2, "hole_masses_by_direction_mₑ": {"normal to the ab plane": 5.2, "along b": 8.5, "along a": 18}, "hole_density_of_states_mass_mₑ": 8.9, "effective_density_of_valence_states_at_300_K_per_cm3": 6.7e+20, "distance_to_the_next_valence_band_of_its_spin_eV": 0.0}, "ground_state": {"method": "r²SCAN+rVV10", "program": "dft", "energy_above_hull_meV_per_atom": 0, "magnetic_order": "antiferromagnetic"}, "notes_on_the_results": {"notes": ["The gap of these bands, 0.61 eV, is well under HSE06's, 1.37, but HSE06 can overstate the gaps of such compounds, so either may be the nearer.", "The magnetic cell is twice as large as the crystal's primitive cell. That folds the bands, so the next band can be the same one, brought from another wavevector.", "The remaining notes are on the crystal's structure and ground state.", "The ground state's band edges weren't searched for again with spin–orbit coupling, so its gap with that may be too wide."]}, "run_times": {"this_property": ["r²SCAN+rVV10 single point with band energies, 6 runs (24 atoms, 80 k-points, spin-polarised): from 47 s (bands at 1 k-point) to 5.5 min (bands at 320 k-points) on 16 vCPUs (Intel Xeon), summing to 19 min.", "BoltzTraP2, band interpolation and Boltzmann transport (24 atoms, 24 bands, 459 irreducible k-points): 7 s on 4 vCPUs (AMD EPYC).", "Together these used 5.0 vCPU-hours."]}}